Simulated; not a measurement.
{"material": "amorphous La₀.₉Zr₀.₁O₁.₅₅ on InGaAs₂", "family": "amorphous insulators on silicon, germanium and other cubic channels", "design": {"channel": "InGaAs2", "host": "La", "guest": "Zr", "share": 0.1, "nitrogen": 0}, "what": "one cell of amorphous La₀.₉Zr₀.₁O₁.₅₅", "formula": "La32Zr4O56", "method": "Quenched from the melt with the learned potential PET-MAD, which also gave the vibrations, and relaxed with its cell in r²SCAN (our DFT code). The gap with vibrations is from one snapshot, so its difference from the gap at rest is noisy. A gap is at Γ. It passes over one filled level for every 20 anions, and up to as many empty ones that are spread over fewer than ten atoms. The optical permittivity is from r²SCAN in VASP.", "check_against_measurements": {"summary": "This method failed its check, against internal photoemission from one group on 12 channels and photoemission from seven groups on silicon. Between channels, a change in the insulator's conduction edge over the channel's valence edge was 0.68 eV off (root mean square), where 0.5 was allowed and predicting no change gives 0.70. A change of insulator was 0.69 eV off for electrons, against 0.64, and 0.87 for holes, against 0.92. Without silica, both were about twice as far off as predicting no change. Against internal photoemission, the conduction edges of insulators other than silica lay 0.5 eV too low on silicon, on average, and 0.5 eV too high on germanium. Barriers for holes were 0.7 eV too high on average, and Al₂O₃'s and HfO₂'s on silicon 0.9 to 2.3 eV too high. Nine of the alloy channels weren't compared, SiGe among them. The channel's gap, which the barrier for electrons subtracts, is unchecked, as are the density, the permittivity and the bonds.", "properties": {}}, "caveats": ["By our own rule, a cell is partly crystallised if its cations' strongest Bragg peak is over half a perfect crystal's. Glassy ones have 0.15 to 0.4 of it, and some lie between.", "The hybrid's gaps of these glasses can miss those of real films by about 2 eV either way. Silica's is 9.9 eV against a measured 8.9 (Afanas'ev and Stesmans, 2000)."], "quench_ps": 13.8, "partly_crystallised": false, "density_g_cm3": 5.834, "optical_permittivity_zz": 4.12, "gap_ev": {"r2scan": 3.735, "hse06": 4.736, "dielectric_dependent_pbe0": 5.413, "dielectric_dependent_pbe0_with_vibrations": 4.994}, "cations": {"La": {"anions_around": 6.188, "median_bond_angstrom": 2.446}, "Zr": {"anions_around": 6.0, "median_bond_angstrom": 2.118}}, "largest_force_left_ev_angstrom": 0.027, "structure_from_learned_potential": {"lattice_angstrom": [[11.727, 0.0, 0.0], [0.0, 11.727, 0.0], [0.0, 0.0, 11.727]], "sites_fractional": [["O", 0.7082, 0.6317, 0.0364], ["La", 0.1451, 0.6804, 0.5395], ["O", 0.4568, 0.8999, 0.998], ["O", 0.9559, 0.5869, 0.5388], ["O", 0.6256, 0.2194, 0.439], ["O", 0.5887, 0.1424, 0.2048], ["O", 0.5167, 0.3668, 0.0427], ["La", 0.782, 0.65, 0.4204], ["La", 0.7615, 0.7888, 0.1656], ["La", 0.2874, 0.7281, 0.8573], ["O", 0.4641, 0.1266, 0.0081], ["O", 0.196, 0.4217, 0.5756], ["Zr", 0.6564, 0.1762, 0.6087], ["La", 0.864, 0.6873, 0.7102], ["O", 0.2982, 0.5428, 0.7857], ["O", 0.4922, 0.3992, 0.7836], ["O", 0.3452, 0.6322, 0.509], ["La", 0.5608, 0.5354, 0.1491], ["O", 0.949, 0.8687, 0.0997], ["La", 0.0515, 0.7821, 0.2554], ["Zr", 0.6191, 0.4041, 0.4486], ["O", 0.592, 0.9119, 0.2229], ["O", 0.6969, 0.8933, 0.008], ["O", 0.288, 0.3959, 0.1355], ["O", 0.8894, 0.623, 0.2256], ["La", 0.2156, 0.0046, 0.414], ["O", 0.7819, 0.4223, 0.3728], ["O", 0.1866, 0.7724, 0.0403], ["La", 0.8825, 0.9652, 0.4616], ["O", 0.4699, 0.8966, 0.4857], ["La", 0.3637, 0.2842, 0.6497], ["La", 0.0448, 0.8614, 0.9223], ["La", 0.8779, 0.5094, 0.0291], ["O", 0.1438, 0.6038, 0.3475], ["O", 0.8714, 0.8264, 0.3342], ["O", 0.603, 0.9467, 0.7975], ["La", 0.5536, 0.0358, 0.371], ["O", 0.6976, 0.0222, 0.5433], ["La", 0.8365, 0.3683, 0.7444], ["O", 0.0963, 0.8431, 0.4508], ["O", 0.3014, 0.7991, 0.2519], ["La", 0.0804, 0.262, 0.5167], ["O", 0.0736, 0.517, 0.1236], ["O", 0.6936, 0.3518, 0.6053], ["La", 0.7485, 0.2552, 0.2426], ["O", 0.6346, 0.6744, 0.281], ["La", 0.9749, 0.0694, 0.147], ["O", 0.8336, 0.0912, 0.2949], ["O", 0.5103, 0.1511, 0.6861], ["O", 0.4086, 0.6127, 0.0032], ["O", 0.1294, 0.3436, 0.3161], ["La", 0.5864, 0.7533, 0.9127], ["La", 0.9815, 0.4816, 0.3221], ["O", 0.9766, 0.0525, 0.9386], ["O", 0.2237, 0.9715, 0.8908], ["O", 0.1113, 0.7028, 0.7524], ["O", 0.6619, 0.6744, 0.743], ["La", 0.2919, 0.943, 0.12], ["Zr", 0.5869, 0.0125, 0.0785], ["O", 0.5612, 0.3778, 0.2817], ["O", 0.9269, 0.5304, 0.8326], ["La", 0.2539, 0.6176, 0.1478], ["O", 0.4544, 0.4026, 0.5182], ["La", 0.4557, 0.7354, 0.3656], ["O", 0.8811, 0.844, 0.8151], ["La", 0.7879, 0.0124, 0.8635], ["Zr", 0.1204, 0.3465, 0.1248], ["O", 0.1401, 0.3737, 0.9387], ["La", 0.4234, 0.2449, 0.1801], ["O", 0.4038, 0.5714, 0.2677], ["La", 0.4106, 0.0262, 0.8378], ["La", 0.4867, 0.5667, 0.6639], ["O", 0.3114, 0.2178, 0.829], ["O", 0.0382, 0.0861, 0.4581], ["La", 0.1244, 0.1758, 0.8783], ["O", 0.0223, 0.2958, 0.7155], ["O", 0.1216, 0.9727, 0.2348], ["O", 0.6126, 0.5748, 0.5015], ["O", 0.249, 0.1692, 0.5346], ["O", 0.3641, 0.0697, 0.2773], ["La", 0.6038, 0.8521, 0.6301], ["O", 0.7694, 0.3736, 0.9282], ["O", 0.1397, 0.1777, 0.0812], ["O", 0.7104, 0.1232, 0.012], ["La", 0.6074, 0.266, 0.9049], ["La", 0.3533, 0.4171, 0.9301], ["La", 0.299, 0.4632, 0.4005], ["O", 0.7861, 0.796, 0.5585], ["O", 0.7575, 0.1824, 0.7507], ["O", 0.934, 0.3315, 0.1571], ["O", 0.4424, 0.7632, 0.7532], ["La", 0.1113, 0.4834, 0.7586]]}, "structure_after_r2scan": {"lattice_angstrom": [[11.654, -0.211, -0.0], [-0.211, 12.042, 0.103], [-0.0, 0.103, 11.578]], "sites_fractional": [["O", 0.7044, 0.6291, 0.0498], ["La", 0.1627, 0.672, 0.5349], ["O", 0.4606, 0.9008, 0.0057], ["O", 0.9642, 0.584, 0.5293], ["O", 0.5374, 0.2067, 0.5106], ["O", 0.5822, 0.1481, 0.211], ["O", 0.5197, 0.3655, 0.0571], ["La", 0.7863, 0.6413, 0.4284], ["La", 0.7627, 0.7868, 0.1683], ["La", 0.2825, 0.7248, 0.8426], ["O", 0.4648, 0.1178, 0.0099], ["O", 0.1998, 0.4124, 0.568], ["Zr", 0.6496, 0.1447, 0.6379], ["La", 0.8707, 0.696, 0.7089], ["O", 0.3, 0.5469, 0.7705], ["O", 0.5119, 0.4115, 0.7885], ["O", 0.3698, 0.639, 0.5063], ["La", 0.5794, 0.511, 0.1886], ["O", 0.9504, 0.8639, 0.0924], ["La", 0.0552, 0.7777, 0.2563], ["Zr", 0.6151, 0.3689, 0.4602], ["O", 0.5871, 0.9142, 0.2355], ["O", 0.6903, 0.8951, 0.0093], ["O", 0.2882, 0.4074, 0.1281], ["O", 0.8917, 0.6237, 0.2383], ["La", 0.2151, 0.0002, 0.4222], ["O", 0.7194, 0.4067, 0.3173], ["O", 0.1877, 0.77, 0.0208], ["La", 0.8696, 0.9706, 0.4488], ["O", 0.4522, 0.9036, 0.4852], ["La", 0.3773, 0.2748, 0.643], ["La", 0.0493, 0.8709, 0.9161], ["La", 0.8789, 0.5115, 0.0218], ["O", 0.1543, 0.6011, 0.3425], ["O", 0.8774, 0.8304, 0.3288], ["O", 0.6265, 0.9888, 0.7519], ["La", 0.5356, 0.0507, 0.3798], ["O", 0.6882, 0.023, 0.5251], ["La", 0.8264, 0.3664, 0.7336], ["O", 0.1162, 0.8299, 0.4501], ["O", 0.2971, 0.7967, 0.2376], ["La", 0.0851, 0.2553, 0.513], ["O", 0.0749, 0.5238, 0.1227], ["O", 0.7365, 0.2877, 0.5653], ["La", 0.7601, 0.2464, 0.1884], ["O", 0.6375, 0.6762, 0.302], ["La", 0.9866, 0.0624, 0.1486], ["O", 0.839, 0.0979, 0.2777], ["O", 0.5133, 0.1703, 0.7427], ["O", 0.4044, 0.6251, 0.98], ["O", 0.1338, 0.3474, 0.3137], ["La", 0.5759, 0.7411, 0.9292], ["La", 0.9925, 0.4836, 0.3215], ["O", 0.982, 0.0565, 0.9396], ["O", 0.225, 0.9883, 0.8949], ["O", 0.1031, 0.7026, 0.7415], ["O", 0.6514, 0.6914, 0.7509], ["La", 0.2906, 0.9453, 0.113], ["Zr", 0.5854, 0.0113, 0.0896], ["O", 0.4862, 0.3621, 0.3159], ["O", 0.9178, 0.5301, 0.8184], ["La", 0.2586, 0.6218, 0.1383], ["O", 0.4616, 0.4195, 0.5334], ["La", 0.4546, 0.7545, 0.3495], ["O", 0.8879, 0.8562, 0.8021], ["La", 0.7928, 0.0136, 0.8733], ["Zr", 0.1199, 0.3552, 0.118], ["O", 0.1303, 0.3829, 0.9352], ["La", 0.4042, 0.2407, 0.1756], ["O", 0.4144, 0.5842, 0.2573], ["La", 0.4173, 0.0133, 0.8364], ["La", 0.5016, 0.5607, 0.6602], ["O", 0.3047, 0.2537, 0.8298], ["O", 0.0355, 0.0767, 0.4604], ["La", 0.1274, 0.1868, 0.8763], ["O", 0.0114, 0.301, 0.7082], ["O", 0.1239, 0.9659, 0.2362], ["O", 0.6708, 0.5125, 0.5439], ["O", 0.2454, 0.1604, 0.5465], ["O", 0.3535, 0.0648, 0.2747], ["La", 0.5974, 0.8511, 0.6264], ["O", 0.7735, 0.3703, 0.945], ["O", 0.1446, 0.1899, 0.0836], ["O", 0.7144, 0.1207, 0.0256], ["La", 0.6018, 0.2652, 0.9115], ["La", 0.361, 0.4285, 0.9248], ["La", 0.318, 0.4621, 0.3926], ["O", 0.7797, 0.7914, 0.5527], ["O", 0.7545, 0.1878, 0.774], ["O", 0.9393, 0.3426, 0.1533], ["O", 0.4404, 0.8172, 0.7697], ["La", 0.1095, 0.4765, 0.7467]]}, "run_times": ["r²SCAN and HSE06 on the channel's crystal in our DFT code (8 atoms): 279 s on 16 vCPUs (AMD EPYC).", "melt, quench and vibrations of the glass with PET-MAD, 6 runs (92 atoms): 1,346 to 2,226 s each on 4 vCPUs (AMD EPYC).", "r²SCAN relaxation of the glass in our DFT code, 6 runs (92 atoms): 296 to 988 s each on 16 vCPUs (AMD EPYC, Intel Xeon).", "levels of the glass in our DFT code, once with HSE06 and twice with dielectric-dependent PBE0, 6 runs (92 atoms): 270 to 587 s each on 16 vCPUs (AMD EPYC, Intel Xeon).", "melt and quench of the insulator on the channel with PET-MAD, 10 runs (225 atoms): 400 to 826 s each on 16 vCPUs (AMD EPYC, Intel Xeon).", "r²SCAN relaxation of the stack in our DFT code, 10 runs (225 atoms): 373 to 1,579 s each on 16 vCPUs (Intel Xeon)."]}